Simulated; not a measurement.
{"compound": "Cu2(C9H19N2O)2", "formula": "C18H38Cu2N4O2", "g_per_mol": 469.6, "ligands_with_charges_guessed_from_their_bond_lengths": {"C9H19N2O": "CCOC(=NC(C)C)[N-]C(C)C, bound by 2 N to 2 metal atoms"}, "crystal": "The start is a measured structure (at 150 K, Willcocks et al., 2013, doi:10.1039/c3dt00104k; COD 7022570). As it's used here, it's in P2_1/c and is made of molecules, with 2 C18H38Cu2N4O2 in a primitive cell.", "method": "Plane-wave PAW DFT in VASP 6.6.1, at 520 eV, without spin–orbit coupling. rev-vdW-DF2 relaxed the crystal, with its cell and in its starting symmetry unless a mode at Γ proved clearly unstable, and the free molecule. r²SCAN-D4, r²SCAN+rVV10 and, in all but the dearest crystals, PBE0-D4 are single points on those structures. The compound is taken to stay this crystal and to evaporate whole: melting, other crystal forms, the loss of a ligand and decomposition weren't calculated, so a value doesn't show that it can be sublimed. Each molecule is in a cube that keeps it over 9 Å from its images, with a dipole correction. The crystal's k-mesh is 3×2×1 for its energies, in a primitive cell of 6.9×10.3×16.1 Å, and repeats over at least 10.5 Å for its relaxation. PBE0's exact exchange is cut off at 7 Å in both phases. No other size of molecule was tried in the vapour. Every method shares rev-vdW-DF2's harmonic vibrations. The crystal has no thermal expansion or disorder, which overstates the entropy of sublimation and the pressure. The gas is ideal, with one conformer and any mirror image. Above its melting point the real pressure is the liquid's, which is lower. The vibrations come from finite differences, of 0.007 Å in the gas and 0.015 Å in the crystal, in a cell of 256 atoms at one k-point, with Phonopy and no dipole–dipole correction. Imaginary modes count as real, and none as under 8 cm⁻¹. By our own approximation, each group that can turn has a weak further spring, so that its entropy tends to a free rotor's and doesn't grow without limit.", "known_errors": ["In a check against measurements, rev-vdW-DF2 met our marks for enthalpies and temperatures, but missed our mark for changes between like compounds. They're mostly halides, carbonyls, cyclopentadienyls and β-diketonates, with no amide or alkoxide. Some vibrations, single points and gases' shapes were redone after its first scores.", "On 69 measured crystals the enthalpy's mean error was 13% in rev-vdW-DF2, 13% in r²SCAN-D4, 19% in r²SCAN+rVV10 and 11% in PBE0-D4, with biases of +8%, +3%, +17% and +3%. Part of that is the measurements', as two of one compound differ by 13% on average, in the 39 that have several. In rev-vdW-DF2 the change between 92 like pairs was off by 14 kJ/mol (81% of its mean size), with the right sign in 40 of the 53 changes of 10 kJ/mol or more.", "On 29, the kelvins at which a measured pressure is reached were off by 8%, 12%, 8% and 12%, in that order of methods, and the pressures by a mean 1.0, 1.6, 1.0 and 1.7 powers of ten. For the 16 metal-organics, hypothetical packings included, log10 of the calculated pressure over the measured one averaged +1.2, +1.9, +0.1 and +2.4, and 9 M(acac)3's entropies of sublimation were 12 to 20% too high, which r²SCAN+rVV10's high enthalpies offset.", "Hypothetical packings were off by 24% in 25 enthalpies and 15% in 6 temperatures, in rev-vdW-DF2. The worst temperature, ZrBr4's, was off by -44%.", "A second DFT program, our DFT code, repeated 44 early crystals' static energies on the same structures. It differed by a mean 1.5% in r²SCAN+rVV10, but was always lower in rev-vdW-DF2: by 4 to 7% for compounds with carbon, and by up to 18% for halides.", "In small crystals, 680 eV (six tested) or finer grids (five) moved the static energies by 0.6% at most. Another 3 Å on the least vacuum and the mesh's least repeat (eleven) moved them by up to 0.3%, or 2% in SbI3. A larger cell for the vibrations moved six crystals' entropies by up to 1.6%, and their lowest optical modes by up to 7%, but in 39 whose first cell had forces of over 0.04 eV/Å it moved the entropy by up to 6%, and in 17 of those a low mode by 10 to 58%. ", "For a random 30 early molecules of over 35 atoms, a longer search of the gas's shapes, from another seed, gained at most 0.6 kJ/mol (0.3% of the static energy). "], "spin": {"net_unpaired_electrons": "0", "about": "No other spin of the crystal's own molecule was calculated. The monomer's spin was chosen separately."}, "sublimation": [{"change": "Cu2(C9H19N2O)2, crystal → Cu2(C9H19N2O)2, gas", "static_energy_kJ_per_mol": {"rev-vdW-DF2": 150.5, "r²SCAN-D4": 141.0, "r²SCAN+rVV10": 161.7, "PBE0-D4": 133.2, "range": "28.5 kJ/mol, 19% of their mean size"}, "enthalpy_at_298_K_kJ_per_mol": {"rev-vdW-DF2": 146.4, "r²SCAN-D4": 137.0, "r²SCAN+rVV10": 157.7, "PBE0-D4": 129.2, "range": "28.5 kJ/mol, 20% of their mean size"}, "entropy_at_298_K_and_1_bar_J_per_mol_K": 294, "zero_point_change_kJ_per_mol": -4.8}, {"change": "1/2 Cu2(C9H19N2O)2, crystal → CuC9H19N2O (the monomer), gas", "static_energy_kJ_per_mol": {"rev-vdW-DF2": 303.6, "r²SCAN-D4": 317.7, "r²SCAN+rVV10": 330.0, "PBE0-D4": 290.5, "range": "39.5 kJ/mol, 13% of their mean size"}, "enthalpy_at_298_K_kJ_per_mol": {"rev-vdW-DF2": 296.9, "r²SCAN-D4": 310.9, "r²SCAN+rVV10": 323.2, "PBE0-D4": 283.7, "range": "39.5 kJ/mol, 13% of their mean size"}, "entropy_at_298_K_and_1_bar_J_per_mol_K": 250, "zero_point_change_kJ_per_mol": -7.4}], "vapour_pressure_over_the_crystal": {"°C": [25, 100, 150, 200], "log10_Pa": {"r²SCAN-D4": [-3.6, 1.2, 3.4, 5.2], "r²SCAN+rVV10": [-7.3, -1.7, 0.9, 2.9], "PBE0-D4": [4.4, 6.0]}, "K_at_which_it_is_133_Pa_(1_Torr)": {"rev-vdW-DF2": 420, "r²SCAN-D4": 393, "r²SCAN+rVV10": 453, "PBE0-D4": 370, "range": "83 K, 20% of their mean size"}, "share_of_the_molecules_there": {"Cu2(C9H19N2O)2": {"rev-vdW-DF2": 1.0, "r²SCAN-D4": 1.0, "r²SCAN+rVV10": 1.0, "PBE0-D4": 1.0}, "CuC9H19N2O (the monomer)": {"rev-vdW-DF2": 9.6e-22, "r²SCAN-D4": 3.5e-26, "r²SCAN+rVV10": 3.9e-22, "PBE0-D4": 7.3e-25}}}, "parts_of_the_first_static_energy_kJ_per_mol": {"parting_the_rigid_molecules_in_rev-vdW-DF2": 163.2, "their_relaxing_in_the_gas_in_rev-vdW-DF2": -12.7, "the_D4_term_of_r²SCAN-D4": 94.9, "the_D4_term_of_PBE0-D4": 155.2}, "in_rev-vdW-DF2": {"mean_bonds_Å": {"measured": {"Cu–N": 1.876, "Cu to Cu (bridged, and perhaps no bond)": 2.475}, "relaxed_crystal": {"Cu–N": 1.873, "Cu to Cu (bridged, and perhaps no bond)": 2.468}, "gas": {"Cu–N": 1.87, "Cu to Cu (bridged, and perhaps no bond)": 2.446}}, "crystal": {"density_g_per_cm3": 1.395, "short_contacts_between_molecules_Å": {"C···H": 2.73, "H···H": 2.26, "C···C": 3.49, "Cu···C": 3.52}, "lowest_optical_modes_at_Γ_cm-1": "21 29 31 36 36 44 45 46 61 63 66 67", "space_group": "P2_1/c", "hall_symbol": "-P 2ybc", "cell_Å_and_degrees": [6.903, 16.107, 10.303, 90.0, 102.658, 90.0], "fractional_sites": "Cu 0.0042 0.9382 0.0714; O 0.4787 0.0827 0.2363; N 0.2330 0.9814 0.1827; N 0.2253 0.0995 0.0469; C 0.3080 0.0535 0.1518; C 0.8187 0.1235 0.2489; C 0.2586 0.8533 0.3155; C 0.2485 0.9916 0.4243; C 0.1483 0.2479 0.0226; C 0.3855 0.1824 0.8975; C 0.6613 0.0596 0.1953; C 0.3185 0.9444 0.3139; C 0.3079 0.1815 0.0256; H 0.8431 0.1284 0.3579; H 0.9596 0.1052 0.2235; H 0.7759 0.1848 0.2052; H 0.3065 0.8177 0.2370; H 0.3258 0.8252 0.4126; H 0.0957 0.8476 0.3003; H 0.0854 0.9873 0.4086; H 0.2902 0.0576 0.4249; H 0.3153 0.9648 0.5222; H 0.0953 0.2472 0.1158; H 0.2073 0.3102 0.0092; H 0.0197 0.2363 0.9397; H 0.2651 0.1668 0.8111; H 0.4426 0.2445 0.8799; H 0.5054 0.1366 0.9020; H 0.7063 0.9968 0.2342; H 0.6315 0.0564 0.0856; H 0.4821 0.9474 0.3333; H 0.4320 0.1952 0.1102"}, "gas": {"Cu2(C9H19N2O)2": {"search": "The learned potential OrbMol-v2 relaxed 40 shaken starts, with any groups turned, and no other isomer tried. DFT relaxed the shape that it has in the crystal's start, and the potential's lowest. The first ended lower, by 2.4 kJ/mol.", "ligand_atoms_at_bonding_distance": "Cu has 2 N (×2)", "dipole_D": 1.08, "symmetry_within_0.3_Å": {"symmetry_number": 2, "is_chiral": true}, "lowest_modes_cm-1": "10 22 28 29 30 32 42 43 51 60 69 82", "structure_Å": "Cu -0.007 0.812 -0.853; Cu 0.008 -0.874 0.918; O 3.020 1.701 1.718; O -3.019 -1.824 -1.588; N 1.578 1.492 -0.127; N 1.281 0.174 1.797; N -1.591 0.040 -1.482; N -1.267 -1.814 -0.075; C 1.922 1.114 1.108; C -1.921 -1.177 -1.042; C 4.156 3.590 2.640; C -4.162 -2.848 -3.419; C 1.899 3.397 -1.651; C 3.087 1.203 -2.041; C 2.657 -1.156 3.347; C 0.340 -0.378 3.992; C -3.115 1.953 -1.274; C -1.942 1.467 -3.456; C -0.301 -3.972 0.576; C -2.617 -3.309 1.342; C 2.834 3.086 2.106; C -2.841 -2.278 -2.954; C 2.550 2.181 -0.990; C 1.613 -0.044 3.215; C -2.577 0.860 -2.204; C -1.584 -3.223 0.215; H 4.932 3.542 1.863; H 4.055 4.635 2.969; H 4.485 2.985 3.497; H -4.479 -3.677 -2.770; H -4.068 -3.227 -4.448; H -4.945 -2.076 -3.403; H 1.508 4.100 -0.900; H 2.622 3.929 -2.290; H 1.053 3.076 -2.283; H 2.258 0.823 -2.662; H 3.573 0.343 -1.557; H 3.820 1.696 -2.700; H 3.578 -0.885 2.811; H 2.906 -1.340 4.405; H 2.266 -2.092 2.914; H -0.118 -1.305 3.604; H 0.566 -0.528 5.059; H -0.403 0.429 3.899; H -3.589 1.508 -0.387; H -3.858 2.581 -1.792; H -2.289 2.599 -0.932; H -1.099 2.120 -3.174; H -2.675 2.072 -4.013; H -1.551 0.685 -4.126; H 0.433 -3.912 -0.242; H -0.517 -5.032 0.780; H 0.161 -3.534 1.478; H -2.223 -2.827 2.252; H -3.545 -2.794 1.054; H -2.856 -4.358 1.580; H 2.495 3.677 1.239; H 2.041 3.131 2.876; H -2.042 -3.043 -2.968; H -2.515 -1.439 -3.589; H 3.405 2.519 -0.381; H 2.043 0.881 3.636; H -3.429 0.228 -2.504; H -2.018 -3.692 -0.684"}, "CuC9H19N2O (the monomer)": {"search": "The learned potential OrbMol-v2 relaxed 40 shaken starts, with its groups turned and its ligands swung about the metal. DFT relaxed the shape that it has in the crystal's start, and the potential's lowest. The second ended lower, by 1.4 kJ/mol. The potential then pulled loose donor atoms onto the metal, and searched again if that helped. DFT relaxed the result, which gained under 0.3 kJ/mol, if anything. A longer search with the potential, from another seed, then proposed a form. DFT relaxed that, which gained under 0.3 kJ/mol, if anything.", "net_unpaired_electrons": 0, "ligand_atoms_at_bonding_distance": "Cu has 2 N", "dipole_D": 1.17, "symmetry_within_0.3_Å": {"symmetry_number": 1, "is_chiral": true}, "lowest_modes_cm-1": "27 35 50 71 79 98 106 123 135 193 221 223", "structure_Å": "Cu -0.305 1.354 1.120; O 0.005 -1.421 -1.329; N 0.540 0.791 -0.598; N -0.814 -0.524 0.673; C -0.079 -0.384 -0.424; C 2.063 -2.452 -0.465; C 2.238 1.941 -1.930; C -0.219 2.424 -2.260; C -2.802 -1.775 1.329; C -0.600 -2.112 2.521; C 1.350 -1.859 -1.666; C 0.825 1.356 -1.912; C -1.278 -1.805 1.183; H 1.501 -3.302 -0.052; H 3.063 -2.805 -0.762; H 2.191 -1.694 0.323; H 2.325 2.722 -1.157; H 2.989 1.167 -1.710; H 2.472 2.391 -2.907; H -0.194 3.228 -1.505; H -0.023 2.867 -3.249; H -1.231 1.990 -2.265; H -3.280 -1.584 0.357; H -3.180 -2.729 1.727; H -3.098 -0.968 2.020; H -0.828 -1.314 3.248; H 0.493 -2.165 2.406; H -0.955 -3.069 2.935; H 1.192 -2.608 -2.455; H 1.928 -1.023 -2.090; H 0.750 0.562 -2.680; H -1.011 -2.594 0.455"}}}, "doubts": ["Some of these results are doubtful; see the notes after them."], "notes_on_the_results": {"doubts": ["Free Cu2(C9H19N2O)2 has 1 mode under 15 cm⁻¹ in size. Unless it's only a group's turning, such a mode swings too far in the harmonic model, and each may overstate the pressure two to four times."]}, "run_times": ["r²SCAN single point on a molecule, to choose its spin, in VASP, 3 runs (32 to 64 atoms): 57 to 109 s each on 16 vCPUs (AMD EPYC).", "rev-vdW-DF2 relaxation of a crystal and its cell in VASP (128 atoms): 1,132 s on 16 vCPUs (AMD EPYC).", "rev-vdW-DF2 force constants of a crystal by finite differences in VASP, 7 runs (256 atoms): 2,847 to 4,421 s each on 32 vCPUs (AMD EPYC, Intel Xeon).", "phonons and free energies from the force constants, in Phonopy (128 atoms): 4 s on 4 vCPUs (Intel Xeon).", "single points on a crystal, up to r²SCAN+rVV10, in VASP (128 atoms): 617 s on 16 vCPUs (AMD EPYC).", "single points on a crystal, up to PBE0, in VASP (128 atoms): 5,026 s on 32 vCPUs (AMD EPYC).", "rev-vdW-DF2 single point on a molecule in its crystal's shape, in VASP (64 atoms): 187 s on 16 vCPUs (AMD EPYC).", "a search of a molecule's shapes, with the learned potential OrbMol-v2, 4 runs (32 to 64 atoms): 61 to 218 s each on 8 vCPUs (AMD EPYC, Intel Xeon).", "rev-vdW-DF2 relaxation of a molecule in VASP, 6 runs (32 to 64 atoms): 599 to 3,003 s each on 16 vCPUs (AMD EPYC, Intel Xeon).", "rev-vdW-DF2 force constants of a molecule by finite differences in VASP, 11 runs (32 to 64 atoms): 1,540 to 4,012 s each on 16 vCPUs (AMD EPYC, Intel Xeon).", "single points on a molecule, up to r²SCAN+rVV10, in VASP, 2 runs (32 to 64 atoms): 389 to 897 s each on 16 vCPUs (AMD EPYC).", "single points on a molecule, up to PBE0, in VASP, 2 runs (32 to 64 atoms): 221 to 1,021 s each on 16 vCPUs (AMD EPYC)."]}